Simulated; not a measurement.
{"formula": "C10H14FN5O5", "space_group": "P2_1", "property": "band gap", "method": {"name": "HSE06, without phonons or spin–orbit coupling, but for the values that name the coupling", "program": "dft", "known_error": "In our tests on crystals of molecules or rare-gas atoms, HSE06's gap was 2 to 4.6 eV narrower than our G₀W₀'s and 3.8 narrower than one measured band gap, though 0.3 above one edge of absorption."}, "notes": ["Coordinates of k are in the reciprocal axes of the conventional cell."], "structure": {"cell": {"a": 7.336, "b": 6.205, "c": 13.706, "beta": 103.7}, "sites": [["C", "2a", 0.0403, 0, 0.4096], ["C", "2a", 0.0672, 0.4715, 0.0775], ["C", "2a", 0.0667, 0.8592, 0.3221], ["C", "2a", 0.0873, 0.0298, 0.2452], ["C", "2a", 0.1271, 0.9679, 0.0738], ["C", "2a", 0.1617, 0.1973, 0.4026], ["C", "2a", 0.2497, 0.958, 0.927], ["C", "2a", 0.3569, 0.1934, 0.4717], ["C", "2a", 0.3911, 0.958, 0.1957], ["C", "2a", 0.4429, 0.9481, 0.1078], ["H", "2a", 0.0514, 0.5793, 0.7987], ["H", "2a", 0.0469, 0.2448, 0.7057], ["H", "2a", 0.0883, 0.9139, 0.481], ["H", "2a", 0.0883, 0.3439, 0.4164], ["H", "2a", 0.2257, 0.4433, 0.5918], ["H", "2a", 0.2597, 0.4498, 0.2093], ["H", "2a", 0.2732, 0.7972, 0.6647], ["H", "2a", 0.3544, 0.4665, 0.104], ["H", "2a", 0.3536, 0.9379, 0.7606], ["H", "2a", 0.3519, 0.1185, 0.6144], ["H", "2a", 0.4213, 0.0355, 0.4686], ["H", "2a", 0.4416, 0.3115, 0.443], ["H", "2a", 0.4215, 0.4364, 0.9092], ["H", "2a", 0.4731, 0.9583, 0.2719], ["O", "2a", 0.1484, 0.5666, 0.606], ["O", "2a", 0.1836, 0.2035, 0.3017], ["O", "2a", 0.3517, 0.2486, 0.5713], ["O", "2a", 0.3524, 0.9214, 0.689], ["O", "2a", 0.3898, 0.9519, 0.8911], ["N", "2a", 0.0488, 0.4758, 0.9765], ["N", "2a", 0.0729, 0.968, 0.8741], ["N", "2a", 0.1956, 0.9693, 0.1746], ["N", "2a", 0.2415, 0.4714, 0.1345], ["N", "2a", 0.2784, 0.954, 0.0323], ["F", "2a", 0.2337, 0.7434, 0.352]], "relaxed_in": "r²SCAN+rVV10", "starting_structure": "a measured one from the Crystallography Open Database"}, "values": {"band_gap_eV": 4.85, "gap_type": "direct", "valence_top_at": "zone-boundary point k = (0.5, 0, −0.5)", "conduction_bottom_at": "zone-boundary point k = (0.5, 0, −0.5)", "least_direct_gap_eV": 4.85, "band_gap_with_spin_orbit_eV": 4.85}, "ground_state": {"method": "r²SCAN+rVV10", "program": "dft", "energy_above_hull_meV_per_atom": 219, "band_gap_eV": 4.04, "magnetic_order": "none"}, "notes_on_the_results": {"notes": ["Spin–orbit coupling doesn't change the gap in r²SCAN on this structure, and so is taken not to change HSE06's."]}, "run_times": {"this_property": ["HSE06 single point with band energies (70 atoms, 12 k-points, bands at 6 k-points): 54 s on 16 vCPUs (Intel Xeon).", "r²SCAN single point, 2 runs (70 atoms): 14 s (18 k-points) and 16 s (60 k-points) on 16 vCPUs.", "r²SCAN single point with band energies, 2 runs (70 atoms, 18 k-points): 31 s (bands at 31 k-points) and 50 s (bands at 89 k-points) on 16 vCPUs (Intel Xeon).", "r²SCAN+SOC single point with band energies (70 atoms, 18 k-points, with a search for the band edges over many further k-points): 3.5 min on 16 vCPUs (Intel Xeon).", "Together these used 99 vCPU-minutes.", "Of these, the runs added for a study of the band edges with spin–orbit coupling (methods run: r²SCAN, r²SCAN+SOC) used 85 vCPU-minutes.", "A calculation may also rest on runs that weren't added for it."]}}